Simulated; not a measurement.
{"formula": "Ca3AgSn3Bi2", "space_group": "P-62m", "property": "Bader charges", "method": {"name": "r²SCAN+rVV10, with Bader's analysis of the density", "program": "our DFT code", "known_error": "In our tests on over 100 crystals, our DFT code's and VASP's mean charges of an element differed by 0.01 e in the median, and by about 0.3 e at most, in perchlorates, where our DFT code's match a calculation with all the electrons."}, "notes": ["A Bader charge is not an oxidation state: in a salt it's usually smaller, and in an alloy it also counts how the atoms share the space.", "Our own script averages the atoms' charges, and gives any maximum of the density on a bond between two like atoms of a non-metal or metalloid to those atoms.", "Electrons between the atoms, as in an electride, count as an atom's unless the density has a maximum there.", "The values leave out spin–orbit coupling."], "values": {"mean_charges_e": {"Ca": 1.39, "Ag": -0.62, "Sn": -0.4, "Bi": -1.18}, "mean_basin_volumes_Å3": {"Ca": 15.7, "Ag": 23.3, "Sn": 32.6, "Bi": 42.5}}, "structure": {"cell": {"a": 8.14, "c": 4.416}, "sites": [["Ca", "3f", 0.3915, 0, 0], ["Ag", "1a", 0, 0, 0], ["Sn", "3g", 0.7685, 0, 0.5], ["Bi", "2d", "1/3", "2/3", 0.5]], "relaxed_in": "r²SCAN+rVV10", "starting_structure": "a calculated one from the Alexandria database"}, "ground_state": {"method": "r²SCAN+rVV10", "program": "our DFT code", "energy_above_hull_meV_per_atom": 64, "magnetic_order": "none"}, "run_times": {"this_property": ["Our DFT code, r²SCAN+rVV10 single point with Bader charges (9 atoms, 396 k-points): 58 s on 4 vCPUs (Intel Xeon)."]}}